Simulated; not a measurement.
{"film": "amorphous In–Ga oxide (In:Ga = 1:2)", "defect": "one added Cl", "series": "Added Cl atoms in amorphous In–Ga oxide (In:Ga = 1:2), from site to site", "method": "Plane-wave PAW DFT in our DFT code, at the one k-point (¼, ¼, ¼) and at the film's own fixed lattice. r²SCAN found the structures, with the middle of a smooth cutoff at 330 eV in the searches and then at 540 eV. HSE06, DD-PBE0 and HISS are single points at those structures, at 510 eV. DD-PBE0 has 1/ε∞ = 0.284 of exact exchange, by the film's calculated ε∞, and HISS is a double range-separated hybrid. An even number of electrons was relaxed without spin, and then tested for a lower magnetic state in r²SCAN, but not in the hybrids. \"HSE06, relaxed\" is no single point, but has each structure converged again in HSE06. At each charge DFT relaxed starting structures about the site. Where a first round of those gave a form of the wanted sort, with an even number of electrons, a learned potential proposed more. The lowest form of that sort was taken, which needn't be the lowest in the cell. Where hops were searched, it then settled, step by step, into any lower minimum that it reaches with its charge kept, either over less than 0.2 eV or, if that minimum is no hop away, by a way no higher than its lowest hop. The film wasn't annealed about it. Only the ion Cl⁻ was searched, between the film's atoms or in the place of an O that it pushes out. The first starts lay within about 3.5 Å of the chosen O, and were followed wherever they relaxed to. A formation energy has the Fermi level at the same method's conduction edge, counts Cl from ½Cl₂ at rest, and has Kumagai and Oba's correction for a charge's images. The edges are from a 2×2×2 mesh through Γ. Electrons that spread over more than a quarter of the atoms are the band's, and give no value. Atoms' charges and spins, lengths and harmonic wavenumbers are r²SCAN's, the last with all but the defect's own atoms held. A free energy adds the ideal gases, those atoms' modes and an O₂'s spin states, less the chosen O's three modes for each O of the film that those atoms include or replace, and no other change in the film's vibrations or edges. To see whether the glass itself had relaxed, each of r²SCAN's forms was undone and relaxed, which can miss a gain. A form one hop away wasn't, and may include one. It's the end of a hop that was recorded, and others may end lower. In, Ga and Zn count as bonded to O, F or N within 2.65, 2.35 and 2.5 Å, and to Cl within 0.35 more. Two anions are bonded within 2.1 Å, or 2.3 with Cl. A metal's count of O leaves out an added O₂. Its bond to O is broken or made if it passes that length by 0.15 Å on both sides. Coordinates are in Å from the middle of the defect's anions, or from the O that has most of a lone hole, as are a form's distances to the chosen site and to other forms. The film's change leaves out any atom that is added or taken out, with its bonds.", "film's_making": "The film is modelled by 8 cubic, periodic and stoichiometric cells of 180 atoms, with no surface and no hydrogen of their own. A learned potential cooled each from a melt, at 10 K/ps from 1,900 to 700 K, at no pressure. r²SCAN relaxed the cells to zero pressure, though a cube keeps a shear stress of about 1 GPa, and aged them: it put a vacancy (neutral, and +2) or a proton at each O, or a hydride beside each metal atom, relaxed, undid that and relaxed again, and kept any form that was over 0.04 eV lower with no O–O or metal–metal bond. A wider search can still find lower ones. A sputtered or ALD film isn't made so, and its structure may differ.", "known_errors": "At 30 sites of ten such defects in three compositions, r²SCAN's search was repeated with up to twice the starts and other random shakes. Of their 55 forms, 51 kept their energy within 0.05 eV. The other four differed by 0.3 to 0.5 eV (20 to 35% of r²SCAN's mean gap), two each way, so a search can miss a lower form. In cells four times as large, relaxed again in r²SCAN at the lower cutoff and with no new search, 55 formation energies moved by 0.13 eV, and 39 levels by 0.12 (root mean squares; both about 9% of that gap). Those of charged added O, of two holes and of two trapped electrons moved by up to 0.5. At the same structures, 16 r²SCAN levels differed in VASP by 0.04 eV, and 47 formation energies by 0.08 (root mean squares; 3 and 6% of that gap).", "lab_check": "No energy or level of this defect in an amorphous film was compared with a measurement, so those and their trends with composition are unchecked. In crystals, the enthalpies of making ZnCl₂, GaCl₃ and InCl₃ from their metals' oxides and Cl₂, with O₂ given off, were compared with measured ones, at 298 K and with r²SCAN's harmonic modes. HSE06's were 0.06 eV off for each Cl (a root mean square; 25% of these small enthalpies), within our bar of 0.2 eV, r²SCAN's 28%, DD-PBE0's 24% and HISS's 9%. HSE06's changes between metals were off by 12% of the measured changes, within our bar of 50%. None has dispersion, which would lower these open crystals, so errors may cancel there. HSE06's gap of amorphous InGaZnO₄ is 21% under measured ones, and DD-PBE0's and HISS's are 8 to 9% over.", "cell": {"atoms": "In24 Ga48 O108", "side_Å": 13.1, "film's_density_g/cm³": 5.82}, "site": "cell 2, site 166, an O that was chosen at random, apart from its cell's others", "cell's_gap_eV": {"r²SCAN": 1.99, "HSE06": 3.05, "DD-PBE0": 4.08, "HISS": 4.0, "HSE06, relaxed": 3.09}, "calculated_static_permittivity_in_the_correction": 12.8, "charges": [{"charge": "−1", "starting_structures": "45", "it_is": "a chloride ion", "its_anions": [{"atom": "Cl", "its_metals_(and_how_many_O_each_has)": "In at 2.50 Å (5 O), In at 2.77 Å (5 O)", "Bader_charge_e": -0.66}], "from_the_chosen_site_Å": 4.42, "film's_change": {"furthest_move": "In by 1.31 Å", "move_over_0.5_Å": "2 In and 4 O", "bonds_broken": "2 In–O and 1 Ga–O", "bonds_made": "2 In–O"}, "atoms_within_3.5_Å_xyz": "Cl 0.00 0.00 0.00; In -0.95 1.60 -1.67; O 0.54 -2.43 0.93; Ga -1.26 -2.07 1.27; In 0.85 -2.34 -1.22; O -0.21 2.82 -0.11; O -2.41 -1.66 -0.19; O 2.50 -1.14 -1.25; O 1.38 1.29 2.39; O -2.68 1.51 -0.40; O 0.80 1.17 -2.88; Ga 2.37 0.40 -2.21; O -0.31 -1.68 -2.83; Ga -3.39 -0.13 -0.53", "its_own_atoms'_wavenumbers_cm⁻¹": [302, 181, 150], "highest_filled_Kohn–Sham_level,_where_it's_over_the_valence_edge_and_lies_at_the_defect,_from_the_conduction_edge_eV": {"HISS": -3.59}, "formation_energy_eV": {"r²SCAN": -0.56, "HSE06": -0.44, "DD-PBE0": -0.92, "HISS": -0.97, "HSE06, relaxed": -0.47}, "of_which_the_images'_correction_in_r²SCAN_eV": 0.13, "to_add_for_a_free_energy_eV": {"against": "1 bar of Cl₂"}}], "notes": ["At charge −1, this is the form into which it settled while its hops were searched, 0.10 eV under the first search's lowest in r²SCAN.", "At charge −1, the film doesn't go back once the defect is undone, but in r²SCAN stays 0.14 eV over where it began."], "note_on_the_runs": "A run of rough relaxations has up to four, with the time of all and the steps of the longest.", "run_times": ["rough r²SCAN relaxations of a search, in our DFT code, 15 runs (180 to 181 atoms): 118 to 1,592 s each on 4 vCPUs (AMD EPYC, Intel Xeon).", "relaxations with a learned potential, and not DFT (181 atoms): 7 s on one shared H100.", "r²SCAN relaxation and single point, in our DFT code, 4 runs (180 to 181 atoms): 210 to 293 s each on 8 vCPUs (AMD EPYC, AMD EPYC 9755).", "single points in HSE06, DD-PBE0, HISS, with the search for lower states, in our DFT code, 3 runs (180 to 181 atoms): 41 to 48 s each on one H100.", "HSE06 relaxation and single point, in our DFT code, 3 runs (180 to 181 atoms): 25 to 26 s each on one H100.", "r²SCAN force constants by finite differences, in our DFT code, 3 runs (180 to 181 atoms): 401 to 826 s each on 8 vCPUs (AMD EPYC 9755, Intel Xeon).", "the molecule Cl₂ in each method, with its modes, in our DFT code (2 atoms): 572 s on 8 vCPUs (Intel Xeon).", "rough r²SCAN relaxations of a search, in our DFT code (180 atoms): 43 s on 8 vCPUs (AMD EPYC).", "single points in r²SCAN, HSE06, DD-PBE0, HISS, with the search for lower states, in our DFT code (180 atoms): 136 s on one H100.", "single points in HSE06, with the search for lower states, in our DFT code (180 atoms): 40 s on one H100."]}